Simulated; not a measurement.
{"formula": "Al4B6O15", "space_group": "R3", "property": "band gap under pressure", "method": {"name": "r²SCAN, from cells of slightly less and more volume with the shape and atoms relaxed, at 0 K", "program": "dft", "known_error": "In our tests of r²SCAN on nine mostly stiff crystals without moments, the gap's dE/d ln V was on average 1.0 eV from the measured one and its dE/dP 7 meV per GPa, though a soft crystal's error per GPa can be many times that."}, "notes": ["The remaining notes are on the crystal's structure and ground state.", "The gap in r²SCAN is typically 20 to 30% too narrow, by our tests."], "structure": {"cell": {"a": 11.439, "c": 6.48}, "sites": [["Al", "3a", 0, 0, 0], ["Al", "9b", 0.0242, 0.7674, 0.0578], ["B", "9b", 0.185, 0.0421, 0.3135], ["B", "9b", 0.1968, 0.1355, 0.6579], ["O", "9b", 0.0578, 0.155, 0.1804], ["O", "9b", 0.0702, 0.6844, 0.2594], ["O", "9b", 0.1549, 0.1176, 0.8593], ["O", "9b", 0.1622, 0.0274, 0.5254], ["O", "9b", 0.1748, 0.798, 0.8999]], "relaxed_in": "r²SCAN", "starting_structure": "a calculated one from the Materials Project"}, "values": {"gap_slope_with_pressure_meV_per_GPa": 49.4, "gap_slope_with_log_volume_eV": -5.08, "least_direct_gap_slope_with_log_volume_eV": -4.92, "hydrostatic_bulk_modulus_GPa": 103}, "ground_state": {"method": "r²SCAN", "program": "dft", "energy_above_hull_meV_per_atom": 0, "band_gap_eV": 6.59, "magnetic_order": "none"}, "notes_on_the_results": {"notes": ["With 2% less and more volume (steps of 0.02 in ln V), and the shape and atoms relaxed, the pressure changes by +2.12 and −2.00 GPa, which is a bulk modulus of 103 GPa. Each 1% of volume changes a by 0.45% and c by 0.10%.", "The r²SCAN gap changes by +102 meV when squeezed and by −101 meV when stretched, so dE/d ln V is −5.08 eV and dE/dP is 49.4 meV per GPa.", "The least direct gap changes by +96 meV when squeezed and by −101 meV when stretched, so its dE/d ln V is −4.92 eV and its dE/dP is 47.8 meV per GPa."]}, "run_times": {"this_property": ["r²SCAN relaxation in a fixed cell, 5 runs (25 atoms, 175 k-points): from 21 s (3 steps) to 52 s (4 steps) on 16 vCPUs (AMD EPYC), summing to 2.8 min.", "r²SCAN single point with band energies, 3 runs (25 atoms, 54 k-points, bands at 28 k-points): 7 to 14 s each on 16 vCPUs (AMD EPYC), summing to 34 s.", "Together these used 54 vCPU-minutes."]}}